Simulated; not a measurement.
{"formula": "CuGaTe2", "space_group": "I-42d", "property": "surface energy and band edges", "of": {"face": "(0 0 1)", "terminations": ["2 Te, with CuGa at 1.49 Å beneath it as cut", "CuGa, with 2 Te at 1.49 Å beneath it as cut"]}, "method": {"name": "r²SCAN+rVV10 on a slab", "program": "dft"}, "notes": ["The cut breaks 5.6 Cu–Te (2.55 Å) and 5.6 Ga–Te (2.64 Å) bonds per nm², for the two new faces together.", "The slab's two sides differ, so its energy and stress are their means, and any pair of numbers is in the order of the terminations.", "The slab is bare and stoichiometric. A learned potential (PET-OMat) chose its cut.", "The values leave out spin–orbit coupling.", "The remaining notes are on the crystal's structure and ground state.", "r²SCAN+rVV10 puts Cu's and Ag's filled d levels too high, so such a compound's gap is typically 0.6 to 1.1 eV too narrow, and can close.", "With spin–orbit coupling a gap in r²SCAN+rVV10 is usually too narrow, so it needn't be nearer the real one than the gap without."], "caution": "Some of these results are doubtful; see the notes after them.", "values": {"mean_surface_energy_J_per_m2": null, "ionisation_energy_eV": null, "electron_affinity_eV": null}, "structure": {"cell": {"a": 6.002, "c": 11.954}, "sites": [["Cu", "4a", 0, 0, 0], ["Ga", "4b", 0, 0, 0.5], ["Te", "8d", 0.2382, 0.25, 0.125]], "relaxed_in": "r²SCAN+rVV10", "starting_structure": "a calculated one from the Materials Project", "slab": {"atoms": 32, "thickness_A": 23.9, "surface_cell": {"a": 6.0, "b": 6.0, "gamma": 90.0}}}, "ground_state": {"method": "r²SCAN+rVV10", "program": "dft", "energy_above_hull_meV_per_atom": 0, "magnetic_order": "none"}, "notes_on_the_results": {"notes": ["As cut, the slab has an electric field inside, from a polar cut or from charge that passes between its sides, and it wasn't relaxed. Another termination of this face needn't have one. Such a field tilts a slab's levels, and makes its energy depend on its thickness. So its figures are unreliable, and none is given as a value.", "The remaining notes are on the crystal's structure and ground state.", "Learned potentials relaxed some other structures of this formula and put them higher, and DFT didn't calculate them, so one may still be lower."], "on_the_method": {"known_error": "None applies, since it gives no value."}}, "run_times": {"this_property": ["The learned potential PET-OMat, first guess at the structure, which DFT may not use (8 atoms): 11 s on 4 vCPUs (AMD EPYC).", "The learned potential PET-OMat, screening and relaxations of candidate slabs, 3 runs (at most 128 atoms): from 46 s (1 face) to 3.3 min (13 faces) on 16 vCPUs, summing to 5.3 min.", "r²SCAN+rVV10 relaxation in a fixed cell, 6 runs (cell with vacuum): from 2.8 min (24 atoms, 16 k-points, 4 steps) to 20 min (40 atoms, 16 k-points, 5 steps) on 16 vCPUs, summing to 52 min.", "r²SCAN+rVV10 single point, 16 runs: from 29 s (16 atoms, 90 k-points) to 11 min (64 atoms, 12 k-points, cell with vacuum) on 16 vCPUs, summing to 45 min.", "r²SCAN+rVV10 single point, 4 runs: from 29 s (8 atoms, 128 k-points) to 1.7 min (24 atoms, 9 k-points, cell with vacuum) on 4 vCPUs (AMD EPYC), summing to 3.9 min.", "r²SCAN+rVV10 single point (64 atoms, 40 k-points, cell with vacuum): 27 min on 32 vCPUs (AMD EPYC).", "r²SCAN+rVV10 single point with band energies, 3 runs (cell with vacuum): from 4.7 min (32 atoms, 20 k-points, bands at 20 k-points) to 14 min (64 atoms, 15 k-points, bands at 14 k-points) on 16 vCPUs, summing to 31 min.", "r²SCAN+rVV10 single point with band energies, 2 runs (8 atoms, bands at 1 k-point): 27 s (75 k-points) and 30 s (5×5×5 k-mesh) on 4 vCPUs (AMD EPYC).", "HSE06 single point with band energies (8 atoms, 75 k-points, bands at 3 k-points): 41 s on 16 vCPUs (AMD EPYC).", "HSE06 single point, 2 runs (24 atoms, 9 k-points, cell with vacuum): 6.3 to 9.5 min each on 16 vCPUs.", "HSE06 single point (48 atoms, 6 k-points, cell with vacuum): 47 min on 32 vCPUs (Intel Xeon).", "Together these used 80 vCPU-hours.", "These runs were for 5 cuts of its faces together."]}}